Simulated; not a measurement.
{"formula": "Nb2Mn3Pt", "space_group": "P6_3/mmc", "property": "electric field gradients and quadrupole couplings", "method": {"name": "r²SCAN", "program": "dft", "known_error": "These runs use the DFT code's usual PAW data, as the ground state did."}, "notes": ["The gradients are for atoms at rest. Vzz is the tensor's principal value of largest size. A coupling is the size of eQVzz/h, for the isotope's tabulated quadrupole moment Q (Stone, IAEA, INDC(NDS)-0833, 2021).", "Spin–orbit coupling is left out, which can move the gradients at and beside Pt. In our tests it moved some heavy elements' by next to nothing, and Bi's in Bi₂Se₃ by over half.", "We haven't compared a gradient at Pt with measurement, so the known error doesn't cover it.", "The remaining notes are on the crystal's structure and ground state.", "A non-collinear magnetic order, of which none was calculated, may be lower.", "r²SCAN can give a metal moments that are too large, or that the real one lacks, and can choose the wrong order.", "r²SCAN's large moments on Mn made several metals' volumes over 5% too large in our tests."], "caution": "Some of these results are doubtful; see the notes after them.", "values": {"sites": {"Nb": {"Vzz_1e21_V_per_m2": 2.1, "asymmetry": 0.71, "isotope": "93Nb", "quadrupole_coupling_size_MHz": 16.3, "highest_NQR_line_MHz": 2.6}, "Mn": {"Vzz_1e21_V_per_m2": 2.27, "asymmetry": 0.19, "isotope": "55Mn", "quadrupole_coupling_size_MHz": 18.1, "highest_NQR_line_MHz": 5.4}, "Pt": {"Vzz_1e21_V_per_m2": -6.54, "asymmetry": 0.65, "Vzz_axis": "at 69° to its shortest bond (to Mn)"}}}, "structure": {"cell": {"a": 5.049, "c": 8.276}, "sites": [["Nb", "4f", "1/3", "2/3", 0.0637], ["Mn", "6h", 0.8274, 0.6548, 0.25], ["Pt", "2a", 0, 0, 0]], "relaxed_in": "r²SCAN", "starting_structure": "a calculated one from the Alexandria database"}, "ground_state": {"method": "r²SCAN", "program": "dft", "energy_above_hull_meV_per_atom": null, "magnetic_order": "antiferromagnetic"}, "notes_on_the_results": {"notes": ["By Löwdin's projections in the DFT code, Pt's d orbitals hold 8.87 electrons, and dxy + dx²−y² − (dxz + dyz)/2 − dz² is +0.01, with z along the axis of Vzz. These counts move charge from anions to cations, so they compare only between sites with like neighbours, and to about 0.03 electron. A positive imbalance makes Vzz more positive, but uneven p orbitals, which aren't counted, often outweigh it.", "The gradient at Pt is what is left of large parts that cancel.", "At Nb and Mn, a coarser mesh of k-points may change the gradient by up to a quarter, or by 0.04 × 10²¹ V/m² where it is small.", "The gradients are those of the magnetic state, whose order, uneven filling of the orbitals or slight distortion can give a site a gradient or an asymmetry that the structure's symmetry forbids. Where it makes a site's atoms differ, the largest is given. Vzz runs from +0.46 to +2.27 at Mn. An NQR line leaves out the hyperfine field of that order, which would split it.", "The remaining notes are on the crystal's structure and ground state.", "In its magnetic order, a distortion strains the crystal by up to 1.2% and shifts atoms by up to 0.09 Å, which is averaged out in the structure that is given.", "We don't give the energy above the hull, which is in doubt."]}, "run_times": {"this_property": ["r²SCAN single point with electric field gradients (24 atoms, 540 k-points, spin-polarised): 9.3 min on 16 vCPUs (Intel Xeon).", "r²SCAN single point with electric field gradients on a coarser k-mesh as a check (24 atoms, 224 k-points, spin-polarised): 3.7 min on 16 vCPUs (Intel Xeon).", "r²SCAN single point (24 atoms, 224 k-points, spin-polarised): 2.7 min on 16 vCPUs (AMD EPYC).", "Together these used 4.2 vCPU-hours."]}}